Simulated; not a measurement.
{"subject": "Diffusion of one Cu adatom at a B step (with a triangular microfacet) of Zr(0001)", "series": ["Adatoms at a B step (with a triangular microfacet) of Zr(0001), in which the adatom changes", "Cu adatoms at a B step (with a triangular microfacet) of metals' close-packed faces, in which the substrate's metal changes"], "substrate": "The cell has Zr₁₀₈ and one adatom, in 9.55 × 22.64 Å at 90°, and is 26.2 Å high. It was cut from the hcp crystal (a = 3.185 Å in PBEsol, and r²SCAN+rVV10's c/a of 1.589), with close-packed rows along x, and its lowest 54 atoms are held. The slab is the vicinal (1 0 -1 8) face, whose straight steps have no kinks and lie only four or five rows apart. The clean slab was relaxed in each semilocal method, also from one random shake, which found nothing lower by over 0.02 eV. No other reconstruction was tried, whatever the real face does.", "method": {"PBEsol": "Plane-wave PAW in the DFT code, with a cutoff of 420 eV (the middle of a smooth one), 3 × 2 k-points shifted off Γ, Gaussian smearing of 0.15 eV extrapolated to zero, and a dipole correction. Sites and saddles were run without spin, unless a test of each found a lower magnetic state. Each site and saddle is converged to 0.03 eV/Å on DFT's own forces, and each saddle's DFT curvature along its path is negative or nearly zero, unless a doubt says otherwise. Forces had an SCF tolerance of 1e-6 eV an atom, which is looser than the default. Each energy had the default, and the program's search for lower electronic states. In a magnetic slab that search keeps the order of the slab's moments.", "r²SCAN+rVV10": "Converged in the same way at its own lattice constant (+1.5%), with a cutoff of 450 eV. Its points began at PBEsol's, and it had no search of its own for other sites or paths.", "RPBE": "Converged in the same way at its own lattice constant (+2.4%), with a cutoff of 420 eV. Its points began at PBEsol's, and it had no search of its own for other sites or paths.", "search": "The learned potential PET-MAD-S v1.6.0 and then PET-OMAD-S v1.0.0, corrected to this case's 52 PBEsol points, proposed the structures. From 22 unlike places it found 8 sites and traced 6 paths between sites, and 3 exchanges with one surface atom, of which DFT followed the lowest if it came within about 0.6 eV of the hops. Every energy here is DFT's, but which sites a saddle joins, and the stability of each point in other directions, rest on that corrected potential.", "left_out": "The energies have no zero-point or thermal part, and no spin–orbit coupling. The cell is neutral, and the surface has no defects but those named."}, "known_errors": ["Against 5 measured barriers along steps, r²SCAN+rVV10's median error is 35% (0.27 eV), and against 10 measured Ehrlich–Schwoebel barriers it is 0.15 eV (120% of their mean size), with 0.68 eV the worst. PBEsol's are 39% and 136%, and RPBE's 30% and 98%. Always guessing the median measured value would err by 18% and 0.05 eV (44%), so both miss our marks. It was noticed afterwards that one measured descent probably counts from a trap at the step's brink. Counted so, r²SCAN+rVV10's median error falls to 0.10 eV (85%), which still misses. Real steps have kinks, at which descent can be easier. On flat faces, mostly of metals, r²SCAN+rVV10's barriers have a median error of 26% against 87 measurements, which misses our mark of 20%.", "Against 26 measured adsorption energies of metal atoms, nearly all on metals, r²SCAN+rVV10's median error is 26% (0.53 eV; always guessing the measured median gives 15%), and it binds too strongly in 21. That misses our mark of 10%.", "A harder search from other starts, begun on another potential, was made for 7 random cases of this sort (1 slower one had not ended, and may do worse). It changed none of 27 barriers by over 0.03 eV, and 1 more had a value in only one of the searches. Rearranged structures are only met by chance, and it met one over 0.1 eV below the usual search's lowest in none of those cases.", "In 4 random cases at steps, one more layer with a finer k-mesh and more vacuum changed barriers by a mean of 0.02 eV (4% of their mean size) and at most 0.05 eV, and adsorption energies by a mean of 0.01 eV (1% or less of their mean size) and at most 0.01 eV. It changed one case's Ehrlich–Schwoebel barriers by more, from +0.09 to -0.06 eV by a hop, and from -0.07 to -0.16 by exchange. Wider terraces weren't tried. "], "meanings": "An adsorption energy is from the clean slab and the free atom, and is negative where the atom binds. The terrace's hop runs along the step, between the first and second rows behind the edge's own. A barrier for descending counts from the lowest site at the brink, or from the terrace's if the brink has none. An Ehrlich–Schwoebel barrier is the descent's saddle less that of the terrace's hop. In an exchange the adatom takes the place of an atom of the edge, and pushes it out to the step's foot. Exchange on the terrace and along the foot isn't covered, though on some (100) faces it is the terrace's easier move.", "doubts": ["Some of these results are doubtful; see the notes after them."], "energies_eV": {"barrier for hopping on the terrace": {"PBEsol": 0.04, "r²SCAN+rVV10": 0.087, "RPBE": 0.057}, "barrier for hopping along the step's foot": {"PBEsol": 0.215, "r²SCAN+rVV10": 0.298, "RPBE": 0.234}, "barrier for descending by a hop": {"PBEsol": 0.789, "r²SCAN+rVV10": 0.818, "RPBE": 0.649}, "Ehrlich–Schwoebel barrier, by a hop": {"PBEsol": 0.792, "r²SCAN+rVV10": 0.703, "RPBE": 0.608}, "barrier for descending by exchange": {"PBEsol": 0.251, "r²SCAN+rVV10": 0.303, "RPBE": 0.377}, "Ehrlich–Schwoebel barrier, by exchange": {"PBEsol": 0.254, "r²SCAN+rVV10": 0.188, "RPBE": 0.336}, "energy at the step's foot, from the terrace": {"PBEsol": -0.453, "r²SCAN+rVV10": -0.531, "RPBE": -0.348}, "adsorption energy at the step's foot": {"PBEsol": -4.245, "r²SCAN+rVV10": -4.273, "RPBE": -3.432}}, "agreement_between_methods": ["The barrier for hopping along the step's foot spans 0.083 eV among these 3 methods, or 33% of their mean size.", "The adsorption energy at the step's foot spans 0.841 eV among these 3 methods, or 21% of their mean size.", "Of descent by a hop and descent by exchange, descent by exchange is lower in PBEsol, r²SCAN+rVV10 and RPBE.", "They agree on the sign of each energy that more than one of them gives."], "rates_per_second": {"about": "At 25, 100, 250 and 400 °C, for crossing one copy of that saddle from the site that its barrier counts from, by transition-state theory with no tunnelling or recrossing. Every method takes PBEsol's prefactors, which treat the adatom alone, on a held slab, as a quantum harmonic oscillator. The prefactors haven't been checked against measurements, and an error of 0.1 eV in a barrier changes a rate 49-fold at 25 °C and 5.6-fold at 400 °C.", "hopping on the terrace": {"prefactor": "1.8e12, 1.8e12, 1.8e12, 1.8e12 (from vibrations of 2.4, 2.6 and 4.7 THz at the site, and 3.4 and 4.7 THz across the saddle)", "note": "The barrier is under 3 kT from 25 °C in PBEsol and RPBE, and from 100 °C in r²SCAN+rVV10. The motion is then no longer by separate hops, and the rate is only a scale.", "PBEsol": "3.8e11, 5.2e11, 7.4e11, 9.0e11", "r²SCAN+rVV10": "6.1e10, 1.2e11, 2.6e11, 4.0e11", "RPBE": "2.0e11, 3.0e11, 5.1e11, 6.7e11", "fastest_over_slowest": "6.2, 4.3, 2.8, 2.2"}, "hopping along the step's foot": {"prefactor": "1.7e12, 1.7e12, 1.7e12, 1.7e12 (from vibrations of 2.5, 3.1 and 4.2 THz at the site, and 4.2 and 4.8 THz across the saddle)", "PBEsol": "3.9e8, 2.1e9, 1.4e10, 4.1e10", "r²SCAN+rVV10": "1.5e7, 1.6e8, 2.2e9, 9.8e9", "RPBE": "1.8e8, 1.2e9, 9.3e9, 3.0e10", "fastest_over_slowest": "25, 13, 6.3, 4.2"}, "descending by a hop": {"prefactor": "2.2e12, 2.2e12, 2.2e12, 2.2e12 (from vibrations of 2.4, 2.5 and 4.8 THz at the site, and 2.9 and 4.5 THz across the saddle)", "PBEsol": "1.0e-1, 4.9e1, 5.5e4, 2.7e6", "r²SCAN+rVV10": "3.3e-2, 2.0e1, 2.9e4, 1.7e6", "RPBE": "2.4e1, 3.8e3, 1.2e6, 3.0e7", "fastest_over_slowest": "7.2e2, 1.9e2, 42, 18"}, "descending by exchange": {"prefactor": "1.8e12, 1.8e12, 1.8e12, 1.8e12 (assumed to be that for hopping on the terrace, so these rates may be tenfold off or more)", "PBEsol": "1.0e8, 7.3e8, 6.9e9, 2.4e10", "r²SCAN+rVV10": "1.4e7, 1.5e8, 2.2e9, 9.7e9", "RPBE": "7.6e5, 1.5e7, 4.2e8, 2.7e9", "fastest_over_slowest": "1.3e2, 50, 16, 8.8"}}, "sites_and_saddles_in_PBEsol": {"terrace site": {"nearest_neighbours_A": "1 Zr at 2.65, 2 Zr at 2.68", "distance_beyond_the_edge's_row_A": -3.69, "height_over_the_edge's_row_A": 1.99, "most_displaced_atom_of_the_slab": "Zr, by 0.05 Å", "adatom's_Hirshfeld_moment_muB": 0.0, "change_in_the_work_function_eV": -0.01, "atoms_around_the_adatom_A": "Cu 0.00 0.00 0.00; Zr 0.00 -1.41 -2.25; Zr 1.60 1.40 -1.62; Zr -1.61 1.40 -1.62; Zr 3.16 -1.41 -2.17; Zr -3.17 -1.41 -2.17; Zr 0.00 4.02 -1.10"}, "saddle on the terrace": {"energy_over_the_terrace_site_eV": 0.04, "nearest_neighbours_A": "2 Zr at 2.58", "distance_beyond_the_edge's_row_A": -4.07, "height_over_the_edge's_row_A": 1.95, "most_displaced_atom_of_the_slab": "Zr, by 0.20 Å", "adatom's_Hirshfeld_moment_muB": 0.0, "change_in_the_work_function_eV": -0.01, "adatom's_rough_share_of_the_motion_along_the_path": 0.97, "atoms_around_the_adatom_A": "Cu 0.00 0.00 0.00; Zr -0.85 -1.08 -2.19; Zr 0.87 1.85 -1.58; Zr -2.29 1.66 -1.38; Zr 2.25 -0.99 -1.98; Zr 0.78 0.31 -4.31"}, "site at the brink": {"energy_over_the_terrace_site_eV": 0.042, "nearest_neighbours_A": "1 Zr at 2.64, 2 Zr at 2.66", "distance_beyond_the_edge's_row_A": -1.7, "height_over_the_edge's_row_A": 2.0, "most_displaced_atom_of_the_slab": "Zr, by 0.05 Å", "adatom's_Hirshfeld_moment_muB": 0.0, "change_in_the_work_function_eV": 0.02, "atoms_around_the_adatom_A": "Cu 0.00 0.00 0.00; Zr 0.00 2.13 -1.56; Zr -1.60 -0.53 -2.06; Zr 1.60 -0.53 -2.06; Zr -3.18 2.10 -1.53; Zr 3.19 2.10 -1.53"}, "saddle of the descent by a hop": {"energy_over_the_terrace_site_eV": 0.832, "nearest_neighbours_A": "2 Zr at 2.62", "distance_beyond_the_edge's_row_A": 1.2, "height_over_the_edge's_row_A": 1.71, "most_displaced_atom_of_the_slab": "Zr, by 0.08 Å", "adatom's_Hirshfeld_moment_muB": 0.0, "change_in_the_work_function_eV": 0.09, "adatom's_rough_share_of_the_motion_along_the_path": 0.97, "atoms_around_the_adatom_A": "Cu 0.00 0.00 0.00; Zr 1.56 -0.76 -1.96; Zr -1.56 -0.76 -1.96; Zr 0.00 0.46 -4.16; Zr 0.00 -3.47 -2.39; Zr 1.58 3.06 -3.34; Zr -1.58 3.06 -3.34"}, "saddle of the descent by exchange": {"energy_over_the_terrace_site_eV": 0.293, "nearest_neighbours_A": "1 Zr at 2.55, 1 Zr at 2.64, 1 Zr at 2.74, 1 Zr at 2.94", "distance_beyond_the_edge's_row_A": -1.18, "height_over_the_edge's_row_A": 1.4, "most_displaced_atom_of_the_slab": "Zr, by 0.84 Å", "adatom's_Hirshfeld_moment_muB": 0.0, "change_in_the_work_function_eV": 0.08, "adatom's_rough_share_of_the_motion_along_the_path": 0.35, "atoms_around_the_adatom_A": "Cu 0.00 0.00 0.00; Zr -0.40 2.29 -1.04; Zr 1.41 -1.49 -1.66; Zr -1.87 -1.29 -1.54; Zr 2.40 1.25 -1.13; Zr -0.23 0.20 -3.51; Zr -3.23 1.40 -1.10"}, "site at the step's foot": {"energy_over_the_terrace_site_eV": -0.453, "nearest_neighbours_A": "1 Zr at 2.60, 2 Zr at 2.78, 2 Zr at 2.87", "distance_beyond_the_edge's_row_A": 2.34, "height_over_the_edge's_row_A": -0.36, "most_displaced_atom_of_the_slab": "Zr, by 0.07 Å", "adatom's_Hirshfeld_moment_muB": 0.0, "change_in_the_work_function_eV": 0.06, "atoms_around_the_adatom_A": "Cu 0.00 0.00 0.00; Zr 0.00 -1.13 -2.34; Zr 1.60 1.56 -1.65; Zr -1.60 1.56 -1.65; Zr 1.56 -2.41 -0.13; Zr -1.57 -2.41 -0.13; Zr 3.19 -1.13 -2.30; Zr -3.19 -1.13 -2.30"}, "saddle along the step's foot": {"energy_over_the_terrace_site_eV": -0.238, "nearest_neighbours_A": "1 Zr at 2.58, 1 Zr at 2.61, 1 Zr at 2.75, 1 Zr at 2.76", "distance_beyond_the_edge's_row_A": 2.23, "height_over_the_edge's_row_A": -0.49, "most_displaced_atom_of_the_slab": "Zr, by 0.41 Å", "adatom's_Hirshfeld_moment_muB": 0.0, "change_in_the_work_function_eV": 0.03, "adatom's_rough_share_of_the_motion_along_the_path": 0.86, "atoms_around_the_adatom_A": "Cu 0.00 0.00 0.00; Zr 0.00 1.91 -1.73; Zr 0.00 -2.61 0.10; Zr 1.57 -1.01 -2.03; Zr -1.57 -1.01 -2.03; Zr 3.15 1.59 -1.38; Zr -3.16 1.59 -1.38; Zr -3.21 -2.35 0.02; Zr 3.21 -2.35 0.02"}}, "clean_surface": {"work_function_eV": {"PBEsol": 3.9, "r²SCAN+rVV10": 3.82, "RPBE": 3.65}, "largest_Hirshfeld_moment_of_an_atom_muB": {"PBEsol": 0.0, "r²SCAN+rVV10": 0.97, "RPBE": 0.48}}, "free_atom": {"moment_muB": {"PBEsol": 1.0, "r²SCAN+rVV10": 1.0, "RPBE": 1.0}}, "notes_on_the_results": {"doubts": ["For the terrace site, saddle on the terrace, site at the brink, saddle of the descent by a hop, site at the step's foot, saddle along the step's foot and clean slab, the program warned in RPBE that it couldn't confirm the electronic state as the lowest.", "The clean slab is magnetic in r²SCAN+rVV10 (up to 0.97 μB on an atom) and RPBE (up to 0.48 μB on an atom), but not in PBEsol. That magnetism may be an error of the functional, which its values then carry."]}, "run_times": ["r²SCAN+rVV10 relaxation of a bulk metal in the DFT code (2 atoms): 15 s on 8 vCPUs (AMD EPYC).", "r²SCAN+rVV10 relaxation of a clean slab (108 atoms): 308 s on one H100.", "PBEsol relaxation of a bulk metal in the DFT code (2 atoms): 10 s on 8 vCPUs (AMD EPYC).", "PBEsol relaxation of a clean slab, 2 runs (108 atoms): 24 to 37 s each on one H100.", "search for sites and paths on the learned potential PET-MAD-S v1.6.0 (109 atoms): 637 s on 8 vCPUs (Intel Xeon).", "PBEsol single points that steer the search in the DFT code, 8 runs (109 atoms): 18 to 27 s each on one H100.", "search for sites and paths on the learned potential PET-OMAD-S v1.0.0, corrected to the DFT points so far, 4 runs (109 atoms): 214 to 470 s each on 8 vCPUs (AMD EPYC, Intel Xeon).", "PBEsol points that settle a minimum, and its search for lower states, in the DFT code, 5 runs (109 atoms): 38 to 49 s each on one H100.", "PBEsol points that settle a saddle, and its search for lower states, in the DFT code, 4 runs (109 atoms): 47 to 62 s each on one H100.", "PBEsol single point of a clean slab, with the search for lower states, in the DFT code (108 atoms): 32 s on one H100.", "PBEsol states of a free atom in the DFT code (1 atoms): 11 s on 8 vCPUs (AMD EPYC).", "PBEsol single points for the adatom's vibrations in the DFT code, 6 runs (109 atoms): 27 to 42 s each on one H100.", "r²SCAN+rVV10 single point of a clean slab, with the search for lower states, in the DFT code (108 atoms): 64 s on one H100.", "r²SCAN+rVV10 states of a free atom in the DFT code (1 atoms): 31 s on 8 vCPUs (AMD EPYC).", "r²SCAN+rVV10 points that settle a minimum, and its search for lower states, in the DFT code, 3 runs (109 atoms): 88 to 97 s each on one H100.", "r²SCAN+rVV10 points that settle a saddle, and its search for lower states, in the DFT code, 4 runs (109 atoms): 107 to 205 s each on one H100.", "RPBE relaxation of a bulk metal in the DFT code (2 atoms): 9 s on 8 vCPUs (AMD EPYC).", "RPBE relaxation of a clean slab, 2 runs (108 atoms): 90 to 130 s each on one H100.", "RPBE single point of a clean slab, with the search for lower states, in the DFT code (108 atoms): 110 s on one H100.", "RPBE states of a free atom in the DFT code (1 atoms): 11 s on 8 vCPUs (AMD EPYC).", "RPBE points that settle a minimum, and its search for lower states, in the DFT code, 3 runs (109 atoms): 103 to 117 s each on one H100.", "RPBE points that settle a saddle, and its search for lower states, in the DFT code, 4 runs (109 atoms): 102 to 143 s each on one H100."]}